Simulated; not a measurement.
{"formula": "Ta6Cr5Ru", "space_group": "Immm", "property": "magnetic ordering temperature, exchange couplings and magnons", "method": {"name": "r²SCAN linear response, with a classical Monte Carlo", "program": "The DFT code and UppASD 6.0.2"}, "notes": ["The spins are turned slightly, with all the electrons free to relax, and the energy is mapped on E = −Σ J e·e over pairs of unit vectors, so a positive J favours parallel spins.", "The Curie–Weiss temperature is much rougher than an ordering temperature, and can have the wrong sign where couplings compete.", "A coupling's neighbours are the number of such pairs that an atom of its first site has, on average.", "An element's sites are numbered as they come in the structure.", "The values leave out spin–orbit coupling.", "The remaining notes are on the crystal's structure and ground state.", "r²SCAN puts the magnetic metals Cr, Fe and Co too low in energy beside many of their compounds, so one that has been made can seem unstable, most of all where that element is among its competing phases.", "r²SCAN can give a metal moments that are too large, or that the real one lacks, and can choose the wrong order."], "caution": "Some of these results are doubtful; see the notes after them.", "structure": {"cell": {"a": 4.396, "b": 6.213, "c": 13.135}, "sites": [["Ta", "4g", 0, 0.2459, 0], ["Ta", "8l", 0, 0.2521, 0.3318], ["Cr", "2b", 0, 0.5, 0.5], ["Cr", "4i", 0, 0, 0.1661], ["Cr", "4j", 0.5, 0, 0.3323], ["Ru", "2c", 0.5, 0.5, 0]], "relaxed_in": "r²SCAN", "starting_structure": "a guess, made by putting other elements into a known structure and scaling its cell"}, "values": {"curie_temperature_K": 301, "mean_field_temperature_K": 496, "curie_weiss_temperature_K": 485, "model_keeps_the_order": true, "magnon_bandwidth_meV": null, "mean_spins_with_what_they_induce_μB": {"Cr1": 0.51, "Cr2": 0.77, "Cr3": 0.56}, "chief_couplings": [{"pair": "Cr1–Cr2", "distance_Å": 3.1, "neighbours": 4, "J_meV": 19.4}, {"pair": "Cr2–Cr3", "distance_Å": 3.1, "neighbours": 4, "J_meV": 19.0}, {"pair": "Cr2–Cr3", "distance_Å": 5.38, "neighbours": 2, "J_meV": 3.2}, {"pair": "Cr2–Cr3", "distance_Å": 5.38, "neighbours": 4, "J_meV": 1.4}, {"pair": "Cr3–Cr3", "distance_Å": 4.38, "neighbours": 4, "J_meV": 3.4}, {"pair": "Cr1–Cr3", "distance_Å": 4.4, "neighbours": 8, "J_meV": 1.9}, {"pair": "Cr2–Cr2", "distance_Å": 4.4, "neighbours": 6, "J_meV": 2.2}, {"pair": "Cr2–Cr2", "distance_Å": 6.19, "neighbours": 2, "J_meV": 4.4}]}, "ground_state": {"method": "r²SCAN", "program": "dft", "energy_above_hull_meV_per_atom": 63, "magnetic_order": "ferromagnetic"}, "notes_on_the_results": {"notes": ["In this calculation it is a metal. The moments on Ta1 (0.22 μB) and Ta2 (0.23 μB) count as induced, and not as spins. Induced moments are by Hirshfeld's partitioning.", "All of one atom's couplings add up to: Cr1 +116, Cr2 +141, Cr3 +120 meV. The model fades them out between 12 and 24 Å, and each sum is of the faded ones, though the chief couplings are given whole.", "Cooled in UppASD, the model ends in a spiral with a period of about 56 Å, 0.21 meV per spin below this order. That gain is only 0.3% of the cooled state's energy. In that state the Cr2–Cr3 pairs at 3.10 Å that are parallel in this order have a mean cosine of +0.97, and the Cr2–Cr3 pairs at 12.80 Å that are parallel in this order have a mean cosine of +0.70. That is so near to this order that it counts as the same.", "Moments this small change their size as they turn, which the model leaves out, so the temperatures may be wrong by a factor of two or more.", "Since this order isn't stable in the model, it has no magnons.", "The response is on a k-mesh of 576 points, with a smearing of 0.1 eV.", "A metal's distant couplings converge slowly. In our test on 142 metals of up to 16 atoms, by the force theorem, a k-mesh 1.5 times as fine, with the couplings faded out by 36 Å, changed the mean-field temperature by a median 1%. It changed those stiffnesses and magnon speeds that we would give as values by a median 3%, and one in ten by over 14%, and it reversed the order's stability against small turns in 9 of the metals."]}, "run_times": {"this_property": ["r²SCAN single point (12 atoms, 72 k-points, spin-polarised, light settings): 16 s on 4 vCPUs (AMD EPYC).", "r²SCAN single point with exchange couplings (12 atoms, 576 k-points, spin-polarised): 13 min on 16 vCPUs (Intel Xeon).", "UppASD, classical Heisenberg Monte Carlo temperature scan with the model's ground state (5 spins and 4,031 couplings per cell, supercells of some thousands of spins): 34 min on 4 vCPUs (Intel Xeon).", "Together these used 5.7 vCPU-hours."]}}